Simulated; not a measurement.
{"formula": "Y4Pt3Ga", "space_group": "Pmm2", "property": "relaxed structure and formation energy", "method": {"name": "r²SCAN", "program": "our DFT code", "known_error": "On alloys and other crystals with few anions or none in our tests, it missed measured formation enthalpies by 0.05 eV per atom and volumes by 1.5% on average. Its competing phases and elements may have used any of our builds. Put on one zero, their energies agreed within 0.13 meV per atom in nine of ten, but about one magnetic run in fifty ended in another state."}, "notes": ["A learned potential took the relaxation's first steps, and DFT finished it. No distortion of lower symmetry was looked for, except any that an order of spins or orbitals brings, so the crystal may be unstable against one.", "The values with spin–orbit coupling rest on a further run, with no atom moved. All the others leave it out. In our tests on six compounds, our DFT code and VASP differed by 0.01 eV per atom on average in the coupling's effect on the formation energy.", "The hull is built from a list of measured and predicted phases of these elements, in the same method. Most of those were relaxed by a learned potential and then loosely by DFT, which in a few left the potential's cell as it was.", "In our tests the cohesive energies of 22 transition metals missed by 0.4 eV per atom on average, and a compound carries its elements' errors in proportion.", "The states at the Fermi level are averaged over about 0.1 eV.", "A label such as Y1 counts that element's sites, in the structure's order.", "The formation energy is relative to hcp Y (ferromagnetic in r²SCAN, unlike the real metal; the moments lower that metal by about 40 meV per Y atom), fcc Pt and α-Ga.", "Our list of phases has no other structure of this formula, so none was compared."], "values": {"formation_energy_eV_per_atom": -1.187, "energy_above_hull_meV_per_atom": 17, "cohesive_energy_eV_per_atom": 5.73, "band_gap_eV": 0.0, "states_at_fermi_level_per_eV_per_atom": 0.66, "unenhanced_sommerfeld_coefficient_mJ_per_K2_per_mol_of_atoms": 1.55, "density_g_per_cm3": 9.33, "volume_Å3_per_atom": 22.48, "magnetic_order": "none", "formation_energy_with_spin_orbit_eV_per_atom": -1.167, "band_gap_with_spin_orbit_eV": 0.0, "states_at_fermi_level_with_spin_orbit_per_eV_per_atom": 0.64, "dimensions_of_bonding": 3, "is_polar": true, "nearest_neighbours_Å": {"Pt–Ga": 2.77, "Y–Pt": 2.85}, "neighbours": {"Y1": "3 Pt (1 at 2.92 and 2 at 3.00 Å) and 4 Ga at 3.00 Å", "Y2": "5 Pt (1 at 2.85 and 4 at 3.01 Å), 2 Ga at 3.05 Å and 8 Y (4 at 3.71, 2 at 3.78 and 2 at 3.79 Å)", "Y3": "7 Pt (4 at 2.97, 1 at 3.03 and 2 at 3.06 Å) and 8 Y (2 at 3.64, 4 at 3.71 and 2 at 3.79 Å)", "Y4": "6 Pt (4 at 2.96 and 2 at 3.01 Å), 1 Ga at 3.11 Å and 2 Y at 3.64 Å", "Pt1 and Pt2": "2 Pt at 2.89 Å and 7 Y at 2.85 to 3.06 Å", "Pt3": "2 Ga at 2.77 Å and 7 Y (2 at 3.00, 4 at 3.01 and 1 at 3.03 Å)", "Ga": "2 Pt at 2.77 Å and 7 Y (4 at 3.00, 2 at 3.05 and 1 at 3.11 Å)"}, "shortest_distances_of_other_pairs_Å": {"Ga–Ga": 3.79}, "lowest_mixture_of_other_formulas": [{"formula": "YPt", "space_group": "Pnma", "share_of_atoms": 0.75, "formation_energy_eV_per_atom": -1.351, "structure_is_from": "the Materials Project"}, {"formula": "YGa", "space_group": "Cmcm", "share_of_atoms": 0.25, "formation_energy_eV_per_atom": -0.764, "structure_is_from": "the Materials Project"}], "energy_above_that_mixture_meV_per_atom": 17}, "structure": {"cell": {"a": 3.794, "b": 4.439, "c": 10.678}, "sites": [["Y", "1a", 0, 0, 0], ["Y", "1b", 0, 0.5, 0.2861], ["Y", "1c", 0.5, 0, 0.501], ["Y", "1d", 0.5, 0.5, 0.7718], ["Pt", "1a", 0, 0, 0.7263], ["Pt", "1b", 0, 0.5, 0.5534], ["Pt", "1c", 0.5, 0, 0.2176], ["Ga", "1d", 0.5, 0.5, 0.0629]], "relaxed_in": "r²SCAN", "before_relaxation": {"source": "a calculated one from the Alexandria database", "space_group": "Pmm2", "cell": {"a": 3.802, "b": 4.454, "c": 10.775}, "sites": [["Y", "1a", 0, 0, 0], ["Y", "1b", 0, 0.5, 0.2887], ["Y", "1c", 0.5, 0, 0.5028], ["Y", "1d", 0.5, 0.5, 0.7745], ["Pt", "1a", 0, 0, 0.7284], ["Pt", "1b", 0, 0.5, 0.5548], ["Pt", "1c", 0.5, 0, 0.2188], ["Ga", "1d", 0.5, 0.5, 0.065]]}}, "notes_on_the_results": {"notes": ["The relaxed crystal is itself among the listed phases, one from Alexandria.", "No lower state came from starting with parallel or opposed spins."]}, "run_times": {"relaxation_and_ground_state": ["The learned potential PET-MAD, first guess at the structure, which DFT may not use (8 atoms): 10 s on 4 vCPUs (AMD EPYC).", "Our DFT code, r²SCAN single point, 10 runs (8 atoms): from 10 s (168 k-points, light settings) to 39 s (168 k-points, spin-polarised, light settings) on 4 vCPUs (AMD EPYC), summing to 4.5 min.", "Our DFT code, r²SCAN single point, 2 runs (16 atoms, 96 k-points, spin-polarised, light settings): 18 to 21 s each on 16 vCPUs (AMD EPYC).", "Our DFT code, r²SCAN relaxation (8 atoms, 210 k-points, 5 steps): 14 s on 16 vCPUs (AMD EPYC).", "Our DFT code, r²SCAN single point with band energies (8 atoms, 252 k-points, bands at 237 k-points): 16 s on 16 vCPUs (AMD EPYC).", "Our DFT code, r²SCAN single point with density of states (8 atoms, 120 k-points, 960-point k-mesh for the density of states): 13 s on 16 vCPUs (AMD EPYC).", "Our DFT code, r²SCAN+SOC single point with density of states (8 atoms, 120 k-points, 960-point k-mesh for the density of states): 31 s on 16 vCPUs (AMD EPYC).", "Together these used 49 vCPU-minutes."]}}